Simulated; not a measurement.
{"formula": "CaLa2Ni9", "space_group": "R-3m", "property": "relaxed structure and formation energy", "method": {"name": "r²SCAN", "program": "dft", "known_error": "On magnetic metals in our tests, it missed measured formation enthalpies by 0.08 eV per atom and volumes by 2% on average. Its competing phases and elements may have used any of our builds. Put on one zero, their energies agreed within 0.13 meV per atom in nine of ten, but about one magnetic run in fifty ended in another state."}, "notes": ["A learned potential took the relaxation's first steps, and DFT finished it. No distortion of lower symmetry was looked for, except any that an order of spins or orbitals brings, so the crystal may be unstable against one.", "The hull is built from a list of measured and predicted phases of these elements, in the same method. Most of those were relaxed by a learned potential and then loosely by DFT, which in a few left the potential's cell as it was.", "In our tests the cohesive energies of 22 transition metals missed by 0.4 eV per atom on average, and a compound carries its elements' errors in proportion.", "The states at the Fermi level are averaged over about 0.1 eV.", "A label such as Ni1 counts that element's sites, in the structure's order.", "The formation energy is relative to fcc Ca, double hcp La and ferromagnetic fcc Ni."], "caution": "Some of these results are doubtful; see the notes after them.", "structure": {"cell": {"a": 4.984, "c": 24.682}, "sites": [["Ca", "3a", 0, 0, 0], ["La", "6c", 0, 0, 0.1363], ["Ni", "3b", 0, 0, 0.5], ["Ni", "6c", 0, 0, 0.3324], ["Ni", "18h", 0.1661, 0.8339, 0.4119]], "relaxed_in": "r²SCAN", "before_relaxation": {"source": "a calculated one from the Open Quantum Materials Database", "space_group": "R-3m", "cell": {"a": 4.999, "c": 24.611}, "sites": [["Ca", "3a", 0, 0, 0], ["La", "6c", 0, 0, 0.1371], ["Ni", "3b", 0, 0, 0.5], ["Ni", "6c", 0, 0, 0.3324], ["Ni", "18h", 0.1663, 0.8337, 0.4133]]}}, "values": {"formation_energy_eV_per_atom": -0.206, "energy_above_hull_meV_per_atom": 21, "cohesive_energy_eV_per_atom": 4.52, "band_gap_eV": 0.0, "states_at_fermi_level_per_eV_per_atom": 0.56, "unenhanced_sommerfeld_coefficient_mJ_per_K2_per_mol_of_atoms": 1.32, "density_g_per_cm3": 7.94, "volume_Å3_per_atom": 14.75, "magnetic_order": "ferromagnetic", "kind_of_order_is_decided_in_this_method": false, "net_moment_μB_per_formula_unit": 1.81, "dimensions_of_bonding": 3, "is_polar": false, "nearest_neighbours_Å": {"Ni–Ni": 2.4, "La–Ni": 2.87, "Ca–Ni": 2.88}, "neighbours": {"Ca": "18 Ni (6 at 2.88 and 12 at 3.16 Å) and 2 La at 3.36 Å", "La": "12 Ni (6 at 2.87, 3 at 2.97 and 3 at 3.26 Å), 3 La at 3.24 Å and 1 Ca at 3.36 Å", "Ni1": "6 Ni at 2.60 Å and 6 La at 2.97 Å [icosahedron]", "Ni2": "9 Ni (3 at 2.40, 3 at 2.43 and 3 at 2.88 Å) and 3 Ca at 2.88 Å", "Ni3": "7 Ni at 2.40 to 2.60 Å, 3 La (2 at 2.87 and 1 at 3.26 Å) and 2 Ca at 3.16 Å [icosahedron]"}, "lowest_mixture_of_other_formulas": [{"formula": "La5Ni19", "space_group": "R-3m", "share_of_atoms": 0.667, "formation_energy_eV_per_atom": -0.252, "structure_is_by_analogy": true}, {"formula": "CaNi", "space_group": "R-3m", "share_of_atoms": 0.167, "formation_energy_eV_per_atom": -0.114, "structure_is_from": "Alexandria"}, {"formula": "LaNi5", "space_group": "P6/mmm", "share_of_atoms": 0.167, "formation_energy_eV_per_atom": -0.235, "structure_is_from": "the Materials Project"}], "energy_above_that_mixture_meV_per_atom": 21}, "notes_on_the_results": {"notes": ["Another structure of this formula, one built by analogy with a form of La₂MgNi₉, in space group R3m, lies 17 meV per atom below the crystal. That structure has a formation energy of −0.222 eV per atom and 14.8 Å³ per atom, and is listed with 12 atoms in its primitive cell. On its own mesh of k-points, that structure's gap is zero in r²SCAN.", "The relaxed crystal is itself among the listed phases, one from OQMD.", "The magnetic order is undecided, since the lowest states are too close to rank with confidence. DFT often gives a metal weak moments that the real one lacks, so this one's may not be real."]}, "run_times": {"relaxation_and_ground_state": ["The learned potential PET-OMat, first guess at the structure, which DFT may not use (12 atoms): 11 s on 4 vCPUs (AMD EPYC).", "r²SCAN single point, 7 runs (12 atoms): from 12 s (64 k-points, spin-polarised) to 47 s (196 k-points, spin-polarised, light settings) on 4 vCPUs (Intel Xeon), summing to 3.6 min.", "r²SCAN single point, 26 runs (spin-polarised): from 11 s (12 atoms, 196 k-points, light settings) to 65 s (24 atoms, 128 k-points, light settings) on 16 vCPUs, summing to 10 min.", "r²SCAN relaxation (12 atoms, 256 k-points, spin-polarised, 5 steps): 26 s on 16 vCPUs (Intel Xeon).", "r²SCAN single point, 2 runs (12 atoms, 196 k-points, spin-polarised, light settings): 7.3 to 10 min each on 4 vCPUs (Intel Xeon).", "r²SCAN single point, 5 runs (spin-polarised, light settings): from 18 s (24 atoms, 98 k-points) to 6.2 min (12 atoms, 196 k-points) on 16 vCPUs, summing to 19 min.", "r²SCAN single point with band energies (12 atoms, 512 k-points, bands at 150 k-points, spin-polarised): 27 s on 16 vCPUs (AMD EPYC).", "Together these used 9.5 vCPU-hours."]}}